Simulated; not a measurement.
{"material": "amorphous SiO₂/largely crystalline HfO₂ with an oxide layer of 75% Ce and 25% Gd", "family": "dipole layers between amorphous silica and largely crystalline hafnia", "design": {"dopant": "Ce", "codopant": "Gd", "share": 25}, "added_cations_1e14_per_cm2": {"Ce": 5.44, "Gd": 1.81}, "method": "Learned potentials made this structure. NEP89 quenched the two films, and PET-MAD relaxed them, and then, with every mass set to 25 u, melted the middle of the stack at 5000 K, held it at 3200 K for 4.5 ps, cooled it to 1400 K in 9 ps and then to 100 K, and relaxed it. r²SCAN in VASP at 420 eV (PAW, Γ point, dipole correction) then relaxed it for up to 12 steps, towards 0.12 eV/Å. Atoms tagged 0 stayed where the potentials put them, and those tagged 2 moved as one body. A threshold shift is the vacuum step of a blank, which is the same stack with a layer of HfO₂, less this stack's. The learned potential is poor for open 4f shells, so it melted Y in place of Gd, and only the DFT relaxation tells the two apart. There Gd is trivalent, with its 4f electrons held in the core, so their levels are left out of the gap. Our DFT code has no PAW file of Eu, Gd or Yb with 4f in the core, so VASP calculated these cells. The undoped ones are our DFT code's.", "check_against_measurements": "This method missed its check: for six elements, differences between mean shifts were 0.32 V off, where 0.25 was allowed and predicting no change gives 0.44. That supports a large change's direction, and not its size. The other quantities are unchecked. No measured shift was compared for Ce. Measured with Gd alone, in other stacks: about −0.35 V from a cap of unknown dose, though +0.11 V without the gate's silicon overlayer (Caraveo-Frescas et al., Applied Physics Letters, 2012).", "limits": "There is no silicon channel, gate metal or fixed charge, and the layer was put at the interface by hand. The potentials have no explicit long-range electrostatics. PET-MAD's energies favour large dipoles more than r²SCAN's do, so it probably exaggerates differences between layers. The slab's free faces can set its gap. The melt's height is fixed by an assumed volume for each oxide, which the added thickness mostly repeats.", "note": "This is one small glass. Its step scatters from glass to glass by 0.6 to 1.2 V, depending on the layer, so only the mean of many is a prediction. A state's shares are of its weight inside VASP's PAW spheres, and another division would give other shares.", "zero_of_the_shifts": "The blank only adds HfO₂ to HfO₂, which should shift nothing, yet its vacuum step lies 0.26 ± 0.05 V from that of the stack with no layer, for an unknown cause. So the zero of these shifts is unsure by about that much, and those from the blank were mostly more negative than the measured ones.", "threshold_shift_of_all_cells_V": {"mean": -0.508, "standard_error": 0.065, "cells": 121, "mean_from_the_stack_with_no_layer": -0.233}, "r2SCAN": {"vacuum_step_hafnia_less_silica_eV": -0.019, "slab_gap_eV": 1.091, "highest_filled_state_shares": {"O": 0.95, "Si": 0.0, "Hf": 0.05, "Ce": 0.0, "Gd": 0.0}, "lowest_empty_state_shares": {"O": 0.01, "Si": 0.0, "Hf": 0.0, "Ce": 0.99, "Gd": 0.0}, "threshold_shift_V": -1.62, "largest_force_left_eV_per_angstrom": 0.574, "dopants": {"Ce": {"effective_coordination_number": 5.51, "oxygen_bond_angstrom": 2.229, "share_of_its_oxygens_on_Si": 0.4, "share_of_its_oxygens_on_Hf": 0.56}, "Gd": {"effective_coordination_number": 6.5, "oxygen_bond_angstrom": 2.327, "share_of_its_oxygens_on_Si": 0.17, "share_of_its_oxygens_on_Hf": 0.83}}, "Si_O_Si_bridges": 40, "oxygens_on_one_Si": 15, "O_O_bonds": 0}, "HSE06_on_that_structure": {"slab_gap_eV": 2.533}, "structure_from_the_learned_potentials": {"cell_angstrom": [10.5, 10.5, 29.0], "elements": "O O Si O Si O Si O O O O Si O Si O O Si O O O O O O Si O O O O Si O O O Si Si Si O O Si O O Si O Si O O Si Si O O Si O Si Si O Si Si O O O O O O O O O O O Si O O Si Si O O Hf Hf O O O Hf Hf O O O O Hf Hf O Hf O Hf Hf O O O O O O O Hf Hf O O O O O O O O O Hf Hf O O O Hf Hf O O Hf O Hf O O O O Hf O Hf Hf O Hf Hf O O O O O Hf O Hf O O O O O Ce Ce O Gd O O Ce Gd O O O O O O O Ce O Ce Ce O O", "tags": "00001100111011010101000000110000100001011011001110101111010001100100101011122122111212212221211121221111211112211212122221222111222112221212122111111111111111111111111", "positions_angstrom": [[2.664, 7.051, 7.274], [5.564, 3.476, 7.746], [6.219, 0.589, 6.776], [2.446, 10.055, 8.686], [4.313, 3.463, 11.702], [5.705, 1.008, 9.969], [6.163, 3.412, 6.245], [1.375, 8.033, 5.242], [6.566, 0.358, 12.35], [7.233, 3.545, 16.582], [10.044, 7.154, 11.835], [8.824, 4.387, 7.063], [4.219, 7.06, 12.926], [9.954, 2.953, 13.456], [7.292, 1.156, 7.888], [1.168, 5.628, 10.56], [5.41, 6.345, 5.752], [3.611, 7.37, 9.456], [6.736, 7.254, 5.443], [1.152, 8.159, 9.942], [0.376, 8.959, 7.493], [8.032, 5.595, 7.743], [9.531, 3.603, 8.304], [0.558, 3.048, 8.326], [3.46, 4.846, 8.324], [6.916, 9.828, 6.041], [8.496, 3.079, 12.718], [7.531, 2.88, 10.036], [0.179, 8.973, 5.895], [4.008, 6.889, 5.058], [3.392, 2.081, 8.346], [5.607, 4.732, 5.428], [1.306, 4.118, 11.194], [7.649, 8.38, 6.233], [3.836, 6.4, 8.202], [9.908, 4.815, 5.923], [5.872, 1.86, 5.779], [8.87, 7.641, 12.868], [5.21, 6.528, 7.35], [9.675, 6.852, 9.178], [8.034, 10.286, 11.887], [7.77, 8.082, 7.844], [5.988, 10.356, 15.107], [7.313, 6.289, 10.134], [9.162, 8.438, 5.596], [3.307, 0.58, 7.724], [8.077, 6.778, 8.815], [9.271, 0.179, 12.78], [9.506, 3.312, 15.052], [0.934, 4.253, 5.817], [4.408, 1.904, 12.132], [4.21, 3.451, 8.61], [7.236, 1.364, 9.528], [4.858, 1.799, 18.417], [1.641, 8.677, 8.507], [5.225, 0.66, 11.487], [0.987, 2.714, 5.196], [4.696, 3.579, 10.129], [1.383, 4.032, 7.347], [1.86, 5.415, 5.184], [4.829, 0.07, 7.472], [1.064, 3.123, 9.882], [8.189, 0.281, 10.314], [2.594, 0.757, 6.269], [7.766, 3.491, 6.264], [0.497, 1.751, 13.712], [0.278, 0.039, 5.388], [2.464, 6.873, 5.654], [4.265, 9.89, 11.33], [0.528, 1.597, 7.577], [0.174, 6.886, 10.409], [1.073, 1.298, 6.047], [7.366, 6.782, 16.129], [9.671, 8.374, 14.095], [0.855, 3.48, 18.73], [2.404, 8.723, 23.522], [0.934, 8.726, 22.128], [6.879, 1.203, 15.014], [8.905, 8.734, 21.921], [2.406, 1.722, 23.521], [8.607, 8.813, 19.82], [4.758, 10.488, 20.297], [2.043, 8.453, 17.986], [1.258, 10.475, 23.942], [7.303, 5.275, 18.277], [2.405, 5.22, 23.519], [10.322, 3.473, 22.406], [10.053, 3.404, 20.312], [7.659, 5.225, 23.506], [3.703, 6.972, 23.891], [5.068, 6.974, 22.416], [3.253, 8.7, 19.833], [3.702, 10.473, 23.896], [4.738, 5.035, 18.218], [9.874, 2.025, 18.025], [2.275, 10.457, 19.746], [8.905, 1.724, 21.924], [2.044, 1.955, 18.166], [0.937, 5.222, 22.123], [5.066, 10.474, 22.418], [3.371, 1.725, 19.799], [5.284, 10.446, 16.575], [9.926, 8.735, 18.262], [2.271, 3.483, 20.186], [3.651, 8.728, 21.935], [7.45, 10.496, 20.059], [7.526, 3.394, 19.902], [4.824, 3.535, 20.282], [10.165, 6.785, 16.532], [6.18, 8.725, 22.122], [5.069, 3.473, 22.415], [8.712, 1.661, 19.763], [1.548, 10.077, 15.772], [6.183, 1.722, 22.129], [7.537, 7.068, 19.968], [10.324, 6.974, 22.404], [5.938, 0.003, 18.596], [8.956, 6.977, 23.874], [6.512, 10.472, 23.94], [7.658, 8.725, 23.507], [8.908, 5.226, 21.921], [8.59, 5.269, 19.868], [1.258, 3.474, 23.942], [8.954, 10.477, 23.884], [3.654, 1.721, 21.935], [10.002, 0.056, 20.192], [0.361, 10.284, 14.066], [4.598, 8.84, 18.332], [7.66, 1.723, 23.511], [10.32, 10.477, 22.408], [3.703, 3.469, 23.891], [6.082, 3.466, 18.483], [8.32, 1.836, 16.203], [6.183, 5.225, 22.121], [6.513, 3.477, 23.937], [1.261, 6.971, 23.937], [2.207, 6.953, 20.039], [8.953, 3.475, 23.877], [0.76, 6.916, 18.48], [3.654, 5.22, 21.935], [3.416, 5.212, 19.808], [0.936, 1.725, 22.126], [6.514, 6.976, 23.935], [9.871, 5.006, 18.296], [7.885, 8.647, 12.032], [7.29, 8.895, 18.064], [8.705, 5.135, 16.302], [3.071, 8.295, 11.763], [9.488, 0.156, 15.91], [0.829, 0.086, 17.945], [1.68, 9.298, 12.899], [10.056, 6.915, 20.188], [5.812, 7.343, 14.264], [3.485, 9.121, 16.249], [4.763, 9.62, 14.297], [0.272, 4.001, 12.43], [7.942, 6.372, 13.312], [4.694, 7.28, 15.99], [7.389, 1.445, 18.015], [1.906, 5.186, 18.263], [4.742, 6.927, 20.206], [8.836, 8.558, 16.254], [2.78, 3.967, 11.822], [5.937, 6.972, 18.205], [7.416, 4.44, 11.486], [7.08, 9.125, 14.992], [5.465, 4.331, 12.43]]}, "structure_after_r2SCAN": {"cell_angstrom": [10.5, 10.5, 29.0], "elements": "O O Si O Si O Si O O O O Si O Si O O Si O O O O O O Si O O O O Si O O O Si Si Si O O Si O O Si O Si O O Si Si O O Si O Si Si O Si Si O O O O O O O O O O O Si O O Si Si O O Hf Hf O O O Hf Hf O O O O Hf Hf O Hf O Hf Hf O O O O O O O Hf Hf O O O O O O O O O Hf Hf O O O Hf Hf O O Hf O Hf O O O O Hf O Hf Hf O Hf Hf O O O O O Hf O Hf O O O O O Ce Ce O Gd O O Ce Gd O O O O O O O Ce O Ce Ce O O", "tags": "00001100111011010101000000110000100001011011001110101111010001100100101011122122111212212221211121221111211112211212122221222111222112221212122111111111111111111111111", "positions_angstrom": [[2.664, 7.051, 7.274], [5.564, 3.476, 7.746], [6.219, 0.589, 6.776], [2.446, 10.055, 8.686], [4.26, 3.587, 11.742], [5.658, 1.253, 9.888], [6.163, 3.412, 6.245], [1.375, 8.033, 5.242], [6.18, -0.065, 12.056], [6.693, 3.158, 16.052], [9.92, 6.901, 11.738], [8.824, 4.387, 7.063], [3.782, 6.883, 12.509], [9.752, 2.735, 13.219], [7.292, 1.156, 7.888], [1.161, 5.546, 10.496], [5.41, 6.345, 5.752], [3.462, 7.522, 9.331], [6.736, 7.254, 5.443], [1.09, 8.147, 9.951], [0.376, 8.959, 7.493], [8.032, 5.595, 7.743], [9.531, 3.603, 8.304], [0.558, 3.048, 8.326], [3.46, 4.846, 8.324], [6.916, 9.828, 6.041], [8.326, 3.001, 12.435], [7.529, 3.037, 9.817], [0.179, 8.973, 5.895], [4.008, 6.889, 5.058], [3.392, 2.081, 8.346], [5.607, 4.732, 5.428], [1.236, 4.057, 11.182], [7.649, 8.38, 6.233], [3.836, 6.4, 8.202], [9.908, 4.815, 5.923], [5.872, 1.86, 5.779], [8.676, 7.517, 12.573], [5.21, 6.528, 7.35], [9.69, 6.771, 9.122], [7.785, 10.216, 11.767], [7.77, 8.082, 7.844], [5.468, 9.914, 14.586], [7.245, 6.34, 10.059], [9.162, 8.438, 5.596], [3.307, 0.58, 7.724], [8.097, 6.794, 8.783], [8.723, 0.223, 12.919], [9.177, 2.914, 14.794], [0.934, 4.253, 5.817], [4.596, 2.074, 12.206], [4.21, 3.451, 8.61], [7.214, 1.492, 9.474], [4.238, 1.406, 17.902], [1.737, 8.599, 8.522], [5.018, 0.783, 11.305], [0.987, 2.714, 5.196], [4.664, 3.691, 10.158], [1.383, 4.032, 7.347], [1.86, 5.415, 5.184], [4.829, 0.07, 7.472], [1.066, 3.057, 9.872], [8.102, 0.437, 10.331], [2.594, 0.757, 6.269], [7.766, 3.491, 6.264], [0.323, 1.544, 13.346], [0.278, 0.039, 5.388], [2.464, 6.873, 5.654], [3.718, 10.415, 10.963], [0.528, 1.597, 7.577], [0.189, 6.82, 10.357], [1.073, 1.298, 6.047], [6.773, 6.367, 15.692], [9.337, 8.249, 13.858], [0.238, 3.124, 18.296], [1.738, 8.352, 23.03], [0.267, 8.355, 21.636], [6.4, 0.737, 14.626], [8.238, 8.363, 21.429], [1.74, 1.35, 23.029], [7.966, 8.438, 19.357], [4.136, 10.128, 19.806], [1.429, 8.05, 17.519], [0.592, 10.103, 23.45], [6.69, 4.848, 17.804], [1.739, 4.848, 23.027], [9.655, 3.101, 21.914], [9.398, 3.047, 19.842], [6.992, 4.854, 23.014], [3.037, 6.601, 23.4], [4.402, 6.603, 21.924], [2.635, 8.313, 19.367], [3.036, 10.101, 23.405], [4.122, 4.648, 17.754], [9.224, 1.723, 17.597], [1.681, 10.075, 19.298], [8.238, 1.353, 21.432], [1.416, 1.611, 17.755], [0.27, 4.851, 21.631], [4.4, 10.102, 21.926], [2.757, 1.362, 19.322], [4.781, 9.946, 16.067], [9.302, 8.293, 17.831], [1.641, 3.131, 19.735], [2.984, 8.356, 21.444], [6.808, 10.121, 19.577], [6.872, 3.008, 19.438], [4.182, 3.136, 19.775], [9.555, 6.411, 16.065], [5.514, 8.354, 21.63], [4.403, 3.102, 21.924], [8.061, 1.3, 19.308], [1.13, 9.954, 15.514], [5.516, 1.351, 21.637], [6.895, 6.687, 19.46], [9.657, 6.603, 21.912], [5.322, -0.368, 18.121], [8.289, 6.606, 23.382], [5.846, 10.1, 23.448], [6.991, 8.354, 23.016], [8.242, 4.854, 21.429], [7.945, 4.887, 19.408], [0.592, 3.103, 23.45], [8.287, 10.105, 23.392], [2.988, 1.349, 21.443], [9.345, -0.313, 19.701], [-0.044, 10.147, 13.916], [3.989, 8.473, 17.872], [6.994, 1.351, 23.02], [9.654, 10.105, 21.917], [3.036, 3.098, 23.4], [5.442, 3.084, 18.023], [7.793, 1.453, 15.812], [5.516, 4.854, 21.63], [5.847, 3.106, 23.445], [0.594, 6.6, 23.445], [1.558, 6.58, 19.578], [8.287, 3.104, 23.385], [0.131, 6.542, 18.058], [2.988, 4.848, 21.443], [2.778, 4.84, 19.33], [0.27, 1.354, 21.635], [5.848, 6.604, 23.443], [9.276, 4.68, 17.883], [7.966, 8.609, 11.612], [6.686, 8.532, 17.588], [8.183, 4.728, 15.922], [2.974, 8.636, 11.784], [9.016, -0.215, 15.674], [0.199, -0.282, 17.588], [1.239, 9.136, 12.788], [9.401, 6.536, 19.74], [5.332, 6.662, 13.898], [2.915, 8.72, 15.839], [4.158, 9.364, 13.727], [0.123, 3.898, 12.346], [7.683, 6.273, 12.958], [4.117, 6.836, 15.557], [6.771, 1.076, 17.548], [1.288, 4.819, 17.802], [4.088, 6.553, 19.711], [8.208, 8.2, 15.845], [2.688, 3.898, 11.868], [5.328, 6.582, 17.732], [7.325, 4.499, 11.328], [6.492, 8.633, 14.393], [5.315, 4.571, 12.5]]}, "run_times": ["melt and quench of 2 cells with the learned potential PET-MAD, 64 runs (167 atoms): 2,707 to 6,148 s each on 4 vCPUs (AMD EPYC, Intel Xeon).", "r²SCAN relaxation in VASP, 127 runs (167 atoms): 1,610 to 22,745 s each on 16 vCPUs (AMD EPYC, Intel Xeon).", "HSE06 single point in VASP, 4 runs (167 atoms): 1,684 to 2,945 s each on 16 vCPUs (AMD EPYC, Intel Xeon).", "r²SCAN relaxation in VASP, with no result as it passed its time limit: 24,004 s on 16 vCPUs (Intel Xeon)."]}